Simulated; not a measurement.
{"formula": "TiAl", "space_group": "Pmma", "property": "altermagnetism and spin splitting", "method": {"name": "r²SCAN", "program": "dft", "known_error": "Its classing of a given order agreed with a second analysis for all 137 antiferromagnets in our tests, so it is as sure as the calculated order and structure."}, "notes": ["The remaining notes are on the crystal's structure and ground state.", "r²SCAN can give a metal moments that are too large, or that the real one lacks, and can choose the wrong order."], "caution": "The crystal's structure or ground state is in some doubt; see the notes after the results.", "structure": {"cell": {"a": 4.564, "b": 2.884, "c": 4.914}, "sites": [["Ti", "2e", 0.25, 0, 0.162], ["Al", "2f", 0.25, 0.5, 0.659]], "relaxed_in": "r²SCAN", "starting_structure": "a calculated one from the Open Quantum Materials Database"}, "values": {"is_altermagnet": false, "largest_spin_moment_within_a_sphere_μB": 0.73}, "ground_state": {"method": "r²SCAN", "program": "dft", "energy_above_hull_meV_per_atom": 27, "magnetic_order": "antiferromagnetic"}, "notes_on_the_results": {"notes": ["In the calculated order, spins are parallel out to 2.78 Å, and opposed in all of the Ti–Ti pairs at 2.88 Å and in all at 4.01 Å. The real crystal's pattern can be another.", "It isn't an altermagnet, since a translation takes one spin's atoms to the other's, which makes the two spins' bands the same at every k-point. None of the orders that were searched is one.", "The remaining notes are on the crystal's structure and ground state.", "The crystal lies 27 meV per atom above another structure of this formula, one from the Materials Project in space group P4/mmm."]}}